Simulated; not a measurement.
{"formula": "Ni2CoSe2", "space_group": "Ibam", "property": "magnetic ground state among collinear orders", "method": {"name": "r²SCAN", "program": "dft", "known_error": "On metals of V to Ni other than oxides and halides in our tests, it told rightly whether a magnet has a net moment or is an antiferromagnet in 82 of 96, made strong magnets' net moments 14% too large on average, and gave moments to 13 of 22 that have no magnetic order. Its competing phases and elements may have used any of our builds. Put on one zero, their energies agreed within 0.13 meV per atom in nine of ten, but about one magnetic run in fifty ended in another state."}, "notes": ["The moments are spins alone, and a site's is that within a sphere whose radius is about 0.4 of its atom's shortest bond.", "Plain r²SCAN's moments in the antiferromagnetic metals that we tested were about right where the measured ones are large, but 1 to 2 μB too high where those are about 2 μB or less. Plain r²SCAN also gives moments, small or large, to many metals that have no magnetic order."], "caution": "Some of these results are doubtful; see the notes after them.", "values": {"magnetic_order": "antiferromagnetic", "kind_of_order_is_decided_in_this_method": true, "net_moment_μB_per_formula_unit": 0.0, "site_moments_μB": {"Ni": [0.38, -0.38], "Co": [0.62, -0.62]}, "list_of_orders": [{"order": "the ground state's order (spins opposed in none of the Co–Co pairs at 2.44 Å, all of the Co–Ni pairs at 2.66 Å, all of the Ni–Ni pairs at 3.91 Å and all at 5.09 Å)", "energy_meV_per_magnetic_atom": -3.7}, {"order": "Co opposed to Ni (spins opposed in none of the Co–Co pairs at 2.44 Å, all of the Co–Ni pairs at 2.66 Å, none of the Ni–Ni pairs at 3.91 Å and none at 5.09 Å) (0.2 μB on Ni and 0.3 μB on Co)", "energy_meV_per_magnetic_atom": 0}, {"order": "spins opposed in half of the Co–Co pairs at 2.44 Å (0.1 μB on Ni and 0.4 μB on Co)", "energy_meV_per_magnetic_atom": 0.0}]}, "structure": {"cell": {"a": 5.741, "b": 9.827, "c": 4.882}, "sites": [["Ni", "8j", 0.1331, 0.3892, 0], ["Co", "4a", 0, 0, 0.25], ["Se", "8j", 0.2367, 0.1428, 0]], "relaxed_in": "r²SCAN", "starting_structure": "a calculated one from the Alexandria database"}, "ground_state": {"method": "r²SCAN", "program": "dft", "energy_above_hull_meV_per_atom": 128}, "notes_on_the_results": {"notes": ["By their coarse meshes of k-points, the list's energies can be several meV off.", "Spins are parallel out to 2.44 Å, and opposed in all of the Co–Ni pairs at 2.67 Å and in none of the Ni–Ni pairs at 2.88 Å. The spins form alternating (010) layers, 1.1 to 2.7 Å apart. The pairs that Se bridges at over 140° are Ni–Se–Ni at 4.88 Å (143°), all parallel; and Ni–Se–Ni at 5.09 Å (177°), all opposed. DFT often gives a metal weak moments that the real one lacks, so this one's may not be real.", "This is the lowest state found from 24 collinear starts. The list's distances and energies, per Ni or Co atom, are from rougher runs with fewer k-points, on the structure relaxed from parallel spins. With the two compared states relaxed and with the full k-points, this state lies 6.4 meV per Ni or Co atom below the state whose large Co spins are parallel. The list leaves out the state without moments, which lies at +0.5."]}}